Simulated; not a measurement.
{"formula": "C", "space_group": "Fd-3m", "property": "the elastic constants, and the bulk, shear and Young's moduli", "method": {"name": "small strains, starting from the crystal as relaxed in rev-vdW-DF2", "program": "VASP 6.6.1", "run_in": "rev-vdW-DF2", "as_run": ["VASP strained the relaxed crystal, in rev-vdW-DF2."], "in_general": "The cell is strained slightly along each independent direction, its atoms are relaxed, and the elastic constants are read from the stresses, in the ground state's own method and magnetic order. The moduli are Hill's means for a dense polycrystal at 0 K. They say how a perfect crystal gives at first, and nothing of when it yields or breaks. Our DFT code, VASP or ABINIT gives the forces and stresses, and our own scripts fit the constants to them. Outside our DFT code they also relax the atoms, and they correct VASP's stress for its cutoff."}, "notes": ["VASP strained the relaxed crystal, in rev-vdW-DF2."], "structure": {"origin_choice": 2, "cell": {"a": 3.566}, "sites": [["C", "8a", 0.125, 0.125, 0.125]], "relaxed_in": "rev-vdW-DF2", "starting_structure": "a measured one from the Crystallography Open Database"}, "values": {"bulk_modulus_in_GPa": 438, "shear_modulus_in_GPa": 520, "Young's_modulus_in_GPa": 1117}, "notes_on_the_results": {"notes": ["Elastic constants in GPa (atoms relaxed under strains of about 1%): C₁₁ = 1054, C₁₂ = 130, C₄₄ = 562.", "A polycrystal, by Hill's mean: bulk modulus 438 GPa, shear modulus 520 GPa, Young's modulus 1117 GPa, Poisson's ratio 0.07."]}, "run_times": {"this_calculation": ["The learned potential PET-OMat, finite-difference Hessian to precondition DFT's relaxation, 2 runs (2 atoms): 9 to 12 s each on 4 vCPUs (AMD EPYC).", "VASP, rev-vdW-DF2 relaxation in a fixed cell for the elastic constants, 2 runs (2 atoms, 12×12×12 k-mesh): 15 s (2 steps) and 20 s (3 steps) on 16 vCPUs.", "Together these used 11 vCPU-minutes."]}}